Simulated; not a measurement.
{"formula": "Pt5Se4", "space_group": "P2_1/c", "property": "relaxed structure and ground state", "method": {"name": "BEEF-vdW", "program": "VASP 6.6.1", "in_general": "The crystal is relaxed with density functional theory in VASP, a plane-wave PAW code, using BEEF-vdW, a nonlocal van der Waals functional that was trained on molecules, solids and surfaces, with spin. DFT starts from a learned potential's guess (PET-MAD or PET-OMat) where that lies near the starting structure, and from the starting structure too where the guess goes far. A few collinear magnetic orders are tried wherever a moment survives, and the relaxation keeps the starting symmetry unless such an order lowers it. All this is at 0 K, for perfectly ordered crystals, without zero-point energy, spin–orbit coupling or a Hubbard U. VASP gives the energies, forces and stresses, and our own optimiser moves the atoms and the cell, with the stress corrected for the finite cutoff."}, "values": {"volume_Å3_per_atom": 19.72, "density_g_per_cm3": 12.08, "formation_energy_eV_per_atom": -0.266, "band_gap_eV": 0.0, "magnetic_order": "none"}, "structure": {"cell": {"a": 6.727, "b": 4.719, "c": 11.414, "beta": 101.58}, "sites": [["Pt", "2a", 0, 0, 0], ["Pt", "4e", 0.2235, 0.1615, 0.6722], ["Pt", "4e", 0.3313, 0.6687, 0.002], ["Se", "4e", 0.0882, 0.1351, 0.3625], ["Se", "4e", 0.4854, 0.5394, 0.356]], "relaxed_in": "BEEF-vdW", "starting_structure": "a measured one from the Crystallography Open Database", "before_relaxation": {"space_group": "P2_1/c", "cell": {"a": 6.577, "b": 4.61, "c": 11.122, "beta": 101.59}, "sites": [["Pt", "2a", 0, 0, 0], ["Pt", "4e", 0.223, 0.163, 0.674], ["Pt", "4e", 0.331, 0.67, 0.003], ["Se", "4e", 0.089, 0.132, 0.364], ["Se", "4e", 0.491, 0.532, 0.359]]}}, "measured": ["Measured at an unlisted temperature: a = 6.577 Å, b = 4.610 Å, c = 11.122 Å and β = 101.59° (Matković and Schubert, Journal of the Less Common Metals, 1977; COD 9012387). The relaxed volume is 7.5% larger. In the measured cell, the relaxed fractional coordinates put every atom within 0.06 Å of its measured place."], "notes_on_the_results": {"notes": ["Relaxed Pt₅Se₄: space group P2_1/c, 18 atoms in the primitive cell, 19.72 Å³ per atom, 12.08 g/cm³", "Neighbours: Pt1 has 2 Se at 2.48 Å and 4 Pt (2 at 2.72 and 2 at 2.74 Å). Pt2 has 4 Se (2 at 2.49, 1 at 2.63 and 1 at 2.69 Å) and 2 Pt at 2.70 and 2.74 Å [PtSe₄, with angles of 76 to 164°]. Pt3 has 3 Se (1 at 2.49, 1 at 2.53 and 1 at 2.54 Å) and 3 Pt (1 at 2.70, 1 at 2.72 and 1 at 2.78 Å). Se1 has 4 Pt (1 at 2.48, 2 at 2.49 and 1 at 2.69 Å). Se2 has 4 Pt at 2.49 to 2.63 Å.", "Formation energy: −0.266 eV per atom, from fcc Pt (space group Fm-3m, ferromagnetic in BEEF-vdW, unlike the real metal) and trigonal Se (space group P3_121).", "Magnetism: no moments. No lower state came from starting with parallel spins.", "Band gap (BEEF-vdW): none, so it is a metal. The density of states at the Fermi level, averaged over about 0.1 eV, is 0.34 per eV per atom."]}, "run_times": {"this_calculation": ["VASP, BEEF-vdW single point, 4 runs (18 atoms): from 1.7 min (18 k-points, spin-polarised, light settings) to 5.3 min (144 k-points) on 32 vCPUs (AMD EPYC), summing to 14 min.", "The learned potential PET-OMat, finite-difference Hessian to precondition DFT's relaxation (18 atoms): 7 s on 4 vCPUs (AMD EPYC).", "VASP, BEEF-vdW relaxation (18 atoms, 72 k-points, 3 steps): 7.1 min on 32 vCPUs (AMD EPYC).", "VASP, BEEF-vdW single point with band energies (18 atoms, 144 k-points, bands at 115 k-points): 7.3 min on 32 vCPUs (AMD EPYC).", "Together these used 15 vCPU-hours."]}}